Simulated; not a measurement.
{"formula": "SrFe2Si2", "space_group": "Fddd", "property": "relaxed structure and formation energy", "method": {"name": "r²SCAN", "program": "dft", "known_error": "On magnetic metals in our tests, it missed measured formation enthalpies by 0.08 eV per atom and volumes by 2% on average. Its competing phases and elements may have used any of our builds. Put on one zero, their energies agreed within 0.13 meV per atom in nine of ten, but about one magnetic run in fifty ended in another state."}, "notes": ["A learned potential took the relaxation's first steps, and DFT finished it. No distortion of lower symmetry was looked for, except any that an order of spins or orbitals brings, so the crystal may be unstable against one.", "The hull is built from a list of measured and predicted phases of these elements, in the same method. Most of those were relaxed by a learned potential and then loosely by DFT, which in a few left the potential's cell as it was.", "In our tests the cohesive energies of 22 transition metals missed by 0.4 eV per atom on average, and a compound carries its elements' errors in proportion.", "The states at the Fermi level are averaged over about 0.1 eV.", "r²SCAN puts the magnetic metals Cr, Fe and Co too low in energy beside many of their compounds, so one that has been made can seem unstable, most of all where that element is among its competing phases. In our tests, the formation energies of CoSb, Co₂P, Zr₂Co, HfCo₂, FeGe, FeSi and Cr₃Si lay about 0.1 to 0.2 eV per atom above measured ones, but those of Pt's alloys with Cr or Fe (CrPt₃, FePt, FePt₃ and Fe₃Pt) lay about as far below.", "r²SCAN can give a metal moments that are too large, or that the real one lacks, and can choose the wrong order."], "values": {"formation_energy_eV_per_atom": -0.212, "energy_above_hull_meV_per_atom": 149, "cohesive_energy_eV_per_atom": 4.3, "band_gap_eV": 0.0, "states_at_fermi_level_per_eV_per_atom": 0.45, "unenhanced_sommerfeld_coefficient_mJ_per_K2_per_mol_of_atoms": 1.06, "density_g_per_cm3": 4.71, "volume_Å3_per_atom": 18.01, "magnetic_order": "antiferromagnetic", "kind_of_order_is_decided_in_this_method": true, "net_moment_μB_per_formula_unit": 0.0, "dimensions_of_bonding": 3, "is_polar": false, "nearest_neighbours_Å": {"Fe–Si": 2.3, "Sr–Si": 3.17}, "neighbours": {"Sr": "10 Si (2 at 3.17, 4 at 3.44 and 4 at 3.49 Å) and 8 Fe (4 at 3.30 and 4 at 3.32 Å)", "Fe": "4 Si at 2.30 Å, 3 Fe (1 at 2.83 and 2 at 2.91 Å) and 4 Sr (2 at 3.30 and 2 at 3.32 Å)", "Si": "4 Fe at 2.30 Å, 5 Sr (1 at 3.17, 2 at 3.44 and 2 at 3.49 Å) and 2 Si at 3.28 Å"}, "lowest_mixture_of_other_formulas": [{"formula": "Fe3Si", "space_group": "Pm-3n", "share_of_atoms": 0.4, "formation_energy_eV_per_atom": -0.217, "structure_is_from": "our own calculations"}, {"formula": "SrSi", "space_group": "Cmcm", "share_of_atoms": 0.4, "formation_energy_eV_per_atom": -0.547, "structure_is_from": "the Materials Project"}, {"formula": "FeSi", "space_group": "P2_13", "share_of_atoms": 0.2, "formation_energy_eV_per_atom": -0.276, "structure_is_from": "the Materials Project"}], "energy_above_that_mixture_meV_per_atom": 149}, "structure": {"origin_choice": 2, "cell": {"a": 5.971, "b": 9.968, "c": 12.102}, "sites": [["Sr", "8a", 0.125, 0.125, 0.125], ["Fe", "16g", 0.125, 0.125, 0.508], ["Si", "16f", 0.125, 0.4434, 0.125]], "relaxed_in": "r²SCAN", "before_relaxation": {"source": "a calculated one from the Alexandria database", "space_group": "Fddd", "origin_choice": 2, "cell": {"a": 5.895, "b": 9.857, "c": 11.919}, "sites": [["Sr", "8a", 0.125, 0.125, 0.125], ["Fe", "16g", 0.125, 0.125, 0.505], ["Si", "16f", 0.125, 0.4459, 0.125]]}}, "notes_on_the_results": {"notes": ["The formation energy is relative to fcc Sr (ferromagnetic in r²SCAN, unlike the real metal; the moments lower that metal by about 8 meV per Sr atom), ferromagnetic bcc Fe and diamond Si.", "Another structure of this formula, one built by analogy with a form of SrCo₂Si₂, in space group I4/mmm, lies 46 meV per atom below the crystal. That structure has a formation energy of −0.258 eV per atom and 17.3 Å³ per atom, and is listed with 5 atoms in its primitive cell. On its own mesh of k-points, that structure's gap is zero in r²SCAN.", "The Fe₃Si in the mixture lies 15 meV per atom below a measured form, which is in space group Fm-3m (COD 9015475)."]}, "run_times": {"relaxation_and_ground_state": ["The learned potential PET-OMat, first guess at the structure, which DFT may not use (10 atoms): 9 s on 4 vCPUs (AMD EPYC).", "r²SCAN single point, 12 runs (10 atoms): from 12 s (63 k-points, spin-polarised) to 41 s (240 k-points, spin-polarised, light settings) on 4 vCPUs (AMD EPYC), summing to 5.2 min.", "r²SCAN single point, 20 runs (spin-polarised): from 9 s (10 atoms, 240 k-points, light settings) to 54 s (10 atoms, 256 k-points, light settings) on 16 vCPUs (AMD EPYC), summing to 6.3 min.", "r²SCAN relaxation, 7 runs (spin-polarised): from 17 s (10 atoms, 240 k-points, 6 steps) to 29 s (20 atoms, 120 k-points, 6 steps) on 16 vCPUs (AMD EPYC), summing to 2.5 min.", "r²SCAN single point with band energies (10 atoms, 500 k-points, bands at 213 k-points, spin-polarised): 41 s on 16 vCPUs (AMD EPYC).", "Together these used 2.9 vCPU-hours."]}}